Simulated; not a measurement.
{"formula": "Sc4PdZn", "space_group": "P4/mmm", "property": "altermagnetism and spin splitting", "method": {"name": "r²SCAN", "program": "dft", "known_error": "Its classing of a given order agreed with a second analysis for all 137 antiferromagnets in our tests, so it is as sure as the calculated order and structure."}, "notes": ["These values belong to the calculated collinear order, which may well not be the real one, and another order would have others.", "The remaining notes are on the crystal's structure and ground state.", "r²SCAN can give a metal moments that are too large, or that the real one lacks, and can choose the wrong order."], "values": {"is_altermagnet": false, "largest_spin_moment_within_a_sphere_μB": 0.37}, "structure": {"cell": {"a": 3.327, "c": 11.094}, "sites": [["Sc", "2g", 0, 0, 0.3474], ["Sc", "2h", 0.5, 0.5, 0.1443], ["Pd", "1a", 0, 0, 0], ["Zn", "1d", 0.5, 0.5, 0.5]], "relaxed_in": "r²SCAN", "starting_structure": "a calculated one from the Alexandria database"}, "ground_state": {"method": "r²SCAN", "program": "dft", "energy_above_hull_meV_per_atom": 54, "magnetic_order": "antiferromagnetic"}, "notes_on_the_results": {"notes": ["In the calculated order, spins are parallel out to 3.33 Å, and opposed in all of the Sc1–Sc1 pairs at 3.39 Å and in none of the Sc2–Sc2 pairs at 4.62 Å. An element's sites are numbered as they come in the structure. The real crystal's pattern can be another.", "It isn't an altermagnet, since a translation takes one spin's atoms to the other's, which makes the two spins' bands the same at every k-point. None of the orders that were searched is one."]}}